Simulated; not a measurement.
{"property": "core-level binding energies and their shifts (XPS)", "surface": "bare Ir(111)", "species": "MoOCl4 (tetrachlorooxomolybdenum), adsorbed whole. Its Mo is bonded to 2 Ir of the surface; 3 of its Cl are each bonded to 1 Ir of the surface; its O is bonded to 1 Ir of the surface.", "structure_from": "r²SCAN+rVV10 in our DFT code relaxed it, after a search with a learned potential. It's the lowest structure found in which the adsorbate stays whole, but the search also met a lower product of a reaction. In that functional it lies at -3.45 eV from the clean slab and the free adsorbate.", "series": ["Core levels after adsorption of compounds of Mo on bare Ir(111), changing the ligands", "Core levels after adsorption of MoOCl4 on the close-packed faces of bare metals, changing the metal"], "slab": "The slab was cut from the bulk crystal, with 4 atomic layers. The lowest 2 are held at the bulk's places. Here its cell has 64 Ir, Mo, O and 4 Cl in all, on 1.02 nm², which makes 0.98 of the added species per nm².", "definition": "A binding energy is the energy that takes one electron out of that atom's core shell, with the other electrons relaxed and the nuclei held, as in the main line of an X-ray photoelectron spectrum (XPS). It counts from the Fermi level. For a shift from a gas, the clean face's work function is added. A shift is this line less the other, so that a positive one is a higher binding energy. Its initial-state part is the change in the depth of the shell's Kohn–Sham level without a hole, and its final-state part is the rest, which is negative where the hole is better screened. Satellites, multiplets and vibrations are left out.", "method": "Plane-wave PAW DFT in VASP 6.6.1, in r²SCAN, RPBE and PBEsol, all on that one structure, with a cutoff of 450 eV, real-space projectors, Gaussian smearing of 0.15 eV, a shifted 3×3 mesh, and the Coulomb kernel cut off across the vacuum. The PAW files are Ir, Mo_sv, O and Cl_GW. Each energy is the difference of two self-consistent total energies, with and without the hole (ΔSCF). The hole is spherical and has no spin, and the rest of the core is frozen. The runs have no spin. The electron goes to the Fermi level. Our own classical correction, for a charge and its mirror image with the calculated dipole, takes out the repulsion of the hole's periodic images. Charges are Bader's, from critic2, and count the hole's own. They're only a rough guide to a shift, since a hole makes its atom's basin swell, and the border between two atoms of one element moves easily. So a species' gain of Bader electrons overstates what the hole draws from the slab, most of all where its atom is bonded to the surface. A bond here is a distance within about 0.4 Å of the sum of two covalent radii.", "scale": "The calculation gives only differences, so each functional is made to match one measured line of each element, which no shift depends on: Mo 3d5/2 at 227.9 eV from the Fermi level in molybdenum (as given by the X-Ray Data Booklet); Cl 2p3/2 at 207.39 eV in HCl gas (as given by Beach, 1985); O 1s at 539.9 eV in H2O gas (as given by Ozaki et al., 2016); Ir 4f7/2 at 60.8 eV from the Fermi level in iridium (as given by the X-Ray Data Booklet).", "known_errors": "Our lab check was on faces of metals, clean and with atoms or small molecules. r²SCAN missed 19 measured shifts of the substrate's own top atoms by 0.07 eV on average, or 20% of their mean size (RPBE by 0.06 eV and PBEsol by 0.06 eV), and by 0.1 at most, and had the right sign in 15 of the 15 of 0.2 eV or more. It missed 34 binding energies by 0.20 eV on average, or 0.05% (RPBE by 0.26 eV and PBEsol by 0.27 eV), and by 0.7 at most. In a change of those from one species or surface to another it missed by 0.29 eV, or 23% of the changes' mean size. That met our own marks. It had no case like this one, with such a species on this sort of substrate, so these values' errors may be larger. A transition metal's own line in a compound is less sure: r²SCAN missed 6 measured shifts of Ti, Cr, Fe and Co between gases by 0.45 eV on average, or 18% (HSE06 by 0.30 eV). The scale of Mo is set in a metallic crystal, and carries over to other materials less well. On such scales r²SCAN's binding energies of gases were off from measurements by -0.1 to +0.1 eV for Sn, -1.2 to -0.3 eV for Ti, -1.1 to -0.3 eV for Cr, +0.3 to +0.4 eV for Fe and +0.2 to +0.9 eV for Co (at most 0.3%), and no other element was tested. A distance between such a line and another element's has that error too, and shifts between like compounds should be surer. On the molecules by which we chose the PAW files, r²SCAN's shifts differed on average from those of all-electron PySCF, whose whole core relaxes, by 0.17 eV for Mo (3%; 4 molecules; 0.04 eV in the final-state part alone), 0.09 eV for Cl (3%; 7 molecules; 0.03 eV in the final-state part alone) and 0.03 eV for O (2%; 8 molecules; 0.05 eV in the final-state part alone). No all-electron calculation has tested the frozen core of Ir. In tests on Al, Cu or Ru, a line moved by 0.02 eV on average and 0.07 at most with the holes twice as far apart, at the same coverage (6 holes, in PBEsol); by 0.01 eV on average and 0.02 at most with a finer k-mesh (6 holes, in PBEsol); by 0.04 eV on average and 0.14 at most with a cutoff of 600 eV and exact projectors (6 holes, in r²SCAN). At the top of a tall species the holes' distance moved one by 0.11 eV. No thicker slab of a metal was tested. No shift of a surface species from a free molecule was checked against measurements, and such a one also has the error of the face's vacuum level. The lines are for this coverage, and include the field of the species in the other cells. In three PBEsol tests outside metals, a quarter of the coverage moved a line by 0.14 to 0.37 eV, or 14 to 27% of the species' change to the vacuum level. A line also depends on its structure: bonds 0.02 Å shorter moved one molecule's Hf 4f by 0.22 eV.", "doubts_on_the_structure": ["It counts as whole, but has 1 Mo–Cl bond stretched by over 18%, and so has gone part of the way to a reaction."], "substrate": {"about": "Its own lines are of a hole in a supercell of 64 atoms of the bulk crystal, at the slab's calculated lattice. The scales' crystals have lattices of their own, so even a pure metal's line can differ a little from the one that sets its scale.", "binding_energy_eV": {"Ir 4f7/2": {"r²SCAN": 60.81, "RPBE": 60.81, "PBEsol": 60.81}}, "clean_face's_work_function_eV": {"r²SCAN": 5.56, "RPBE": 5.35, "PBEsol": 5.64}, "work_function_with_the_species_in_r²SCAN_eV": 5.83}, "lines": [{"line": "Mo 3d5/2", "atom": "Mo1", "which_is": "Mo in MoOCl4, bonded to O and 4 Cl, and to 2 Ir of the surface", "atoms_like_it_with_itself": 1, "bond_lengths_ang": {"O": [1.76], "Cl": [2.29, 2.42, 2.57, 2.82], "surface Ir": [2.49, 2.91]}, "height_over_the_clean_face's_outermost_heavy_atom_ang": 2.3, "binding_energy_eV": {"r²SCAN": 229.37, "RPBE": 229.22, "PBEsol": 229.21}, "shifts": [{"from": "free MoOCl4's Mo bonded to O and 4 Cl", "eV": {"r²SCAN": -5.15, "RPBE": -4.98, "PBEsol": -4.68}, "initial-state_part_in_r²SCAN_eV": -1.63, "final-state_part_in_r²SCAN_eV": -3.52}], "in_r²SCAN": {"bader_charge_without_and_with_the_hole_e": [1.88, 1.42], "species'_gain_of_bader_electrons_with_the_hole": 1.2, "correction_for_the_hole's_images_already_included_eV": 0.0}}, {"line": "Cl 2p3/2", "atom": "Cl2", "which_is": "Cl in MoOCl4, bonded to Mo, and to Ir of the surface", "atoms_like_it_with_itself": 1, "bond_lengths_ang": {"Mo": [2.82], "surface Ir": [2.36]}, "height_over_the_clean_face's_outermost_heavy_atom_ang": 2.4, "binding_energy_eV": {"r²SCAN": 197.54, "RPBE": 197.65, "PBEsol": 197.71}, "shifts": [{"from": "free MoOCl4's Cl bonded to Mo", "eV": {"r²SCAN": -2.68, "RPBE": -2.68, "PBEsol": -2.46}, "initial-state_part_in_r²SCAN_eV": -0.2, "final-state_part_in_r²SCAN_eV": -2.48}], "in_r²SCAN": {"bader_charge_without_and_with_the_hole_e": [-0.45, 0.01], "species'_gain_of_bader_electrons_with_the_hole": 0.68, "correction_for_the_hole's_images_already_included_eV": -0.01}}, {"line": "Cl 2p3/2", "atom": "Cl3", "which_is": "Cl in MoOCl4, bonded to Mo, and to Ir of the surface", "atoms_like_it_with_itself": 2, "bond_lengths_ang": {"Mo": [2.57], "surface Ir": [2.38]}, "height_over_the_clean_face's_outermost_heavy_atom_ang": 2.4, "binding_energy_eV": {"r²SCAN": 198.01, "RPBE": 198.11, "PBEsol": 198.16}, "shifts": [{"from": "free MoOCl4's Cl bonded to Mo", "eV": {"r²SCAN": -2.22, "RPBE": -2.22, "PBEsol": -2.01}, "initial-state_part_in_r²SCAN_eV": 0.24, "final-state_part_in_r²SCAN_eV": -2.46}], "in_r²SCAN": {"bader_charge_without_and_with_the_hole_e": [-0.43, 0.02], "species'_gain_of_bader_electrons_with_the_hole": 0.7, "range_of_the_like_atoms'_initial-state_shifts_from_this_one_eV": [0.0, 0.38], "correction_for_the_hole's_images_already_included_eV": -0.01}}, {"line": "O 1s", "atom": "O4", "which_is": "O in MoOCl4, bonded to Mo, and to Ir of the surface", "atoms_like_it_with_itself": 1, "bond_lengths_ang": {"Mo": [1.76], "surface Ir": [2.05]}, "height_over_the_clean_face's_outermost_heavy_atom_ang": 2.1, "binding_energy_eV": {"r²SCAN": 530.12, "RPBE": 530.18, "PBEsol": 530.37}, "shifts": [{"from": "free MoOCl4's O bonded to Mo", "eV": {"r²SCAN": -3.44, "RPBE": -3.39, "PBEsol": -3.1}, "initial-state_part_in_r²SCAN_eV": -0.63, "final-state_part_in_r²SCAN_eV": -2.81}], "in_r²SCAN": {"bader_charge_without_and_with_the_hole_e": [-0.79, -0.61], "species'_gain_of_bader_electrons_with_the_hole": 0.9, "correction_for_the_hole's_images_already_included_eV": 0.0}}, {"line": "Cl 2p3/2", "atom": "Cl5", "which_is": "Cl in MoOCl4, bonded to Mo", "atoms_like_it_with_itself": 1, "bond_lengths_ang": {"Mo": [2.29]}, "height_over_the_clean_face's_outermost_heavy_atom_ang": 4.4, "doubt": "The hole draws much of an electron from the slab, although it lies over 4 Å above the surface. That state may be weak in a spectrum, whose main line would then lie higher.", "binding_energy_eV": {"r²SCAN": 197.61, "RPBE": 197.72, "PBEsol": 197.77}, "shifts": [{"from": "free MoOCl4's Cl bonded to Mo", "eV": {"r²SCAN": -2.61, "RPBE": -2.61, "PBEsol": -2.4}, "initial-state_part_in_r²SCAN_eV": -0.55, "final-state_part_in_r²SCAN_eV": -2.06}], "in_r²SCAN": {"bader_charge_without_and_with_the_hole_e": [-0.47, 0.04], "species'_gain_of_bader_electrons_with_the_hole": 0.87, "correction_for_the_hole's_images_already_included_eV": -0.09}}, {"line": "Ir 4f7/2", "atom": "Ir6", "which_is": "surface Ir bonded to 9 Ir, and to Cl and Mo of the species", "atoms_like_it_with_itself": 1, "bond_lengths_ang": {"Ir": "2.69 to 2.80", "species Cl": [2.39], "species Mo": [2.91]}, "height_over_the_clean_face's_outermost_heavy_atom_ang": 0.1, "binding_energy_eV": {"r²SCAN": 60.59, "RPBE": 60.59, "PBEsol": 60.6}, "shifts": [{"from": "the substrate's own line", "eV": {"r²SCAN": -0.22, "RPBE": -0.22, "PBEsol": -0.21}, "initial-state_part_in_r²SCAN_eV": -0.25, "final-state_part_in_r²SCAN_eV": 0.03}], "in_r²SCAN": {"bader_charge_without_and_with_the_hole_e": [0.02, -0.13], "correction_for_the_hole's_images_already_included_eV": 0.0}}, {"line": "Ir 4f7/2", "atom": "Ir7", "which_is": "surface Ir bonded to 9 Ir, and to Mo of the species", "atoms_like_it_with_itself": 1, "bond_lengths_ang": {"Ir": "2.69 to 2.83", "species Mo": [2.49]}, "height_over_the_clean_face's_outermost_heavy_atom_ang": 0.0, "binding_energy_eV": {"r²SCAN": 60.55, "RPBE": 60.54, "PBEsol": 60.54}, "shifts": [{"from": "the substrate's own line", "eV": {"r²SCAN": -0.26, "RPBE": -0.27, "PBEsol": -0.27}, "initial-state_part_in_r²SCAN_eV": -0.4, "final-state_part_in_r²SCAN_eV": 0.14}], "in_r²SCAN": {"bader_charge_without_and_with_the_hole_e": [-0.2, -0.35], "correction_for_the_hole's_images_already_included_eV": 0.0}}, {"line": "Ir 4f7/2", "atom": "Ir8", "which_is": "surface Ir bonded to 9 Ir, and to Cl of the species", "atoms_like_it_with_itself": 2, "bond_lengths_ang": {"Ir": "2.68 to 2.79", "species Cl": [2.38]}, "height_over_the_clean_face's_outermost_heavy_atom_ang": 0.1, "binding_energy_eV": {"r²SCAN": 60.61, "RPBE": 60.62, "PBEsol": 60.62}, "shifts": [{"from": "the substrate's own line", "eV": {"r²SCAN": -0.19, "RPBE": -0.19, "PBEsol": -0.18}, "initial-state_part_in_r²SCAN_eV": -0.25, "final-state_part_in_r²SCAN_eV": 0.06}], "in_r²SCAN": {"bader_charge_without_and_with_the_hole_e": [0.1, -0.07], "correction_for_the_hole's_images_already_included_eV": 0.0}}, {"line": "Ir 4f7/2", "atom": "Ir9", "which_is": "surface Ir bonded to 9 Ir, and to O of the species", "atoms_like_it_with_itself": 1, "bond_lengths_ang": {"Ir": "2.66 to 2.83", "species O": [2.05]}, "height_over_the_clean_face's_outermost_heavy_atom_ang": 0.0, "binding_energy_eV": {"r²SCAN": 60.75, "RPBE": 60.75, "PBEsol": 60.76}, "shifts": [{"from": "the substrate's own line", "eV": {"r²SCAN": -0.06, "RPBE": -0.06, "PBEsol": -0.05}, "initial-state_part_in_r²SCAN_eV": -0.09, "final-state_part_in_r²SCAN_eV": 0.03}], "in_r²SCAN": {"bader_charge_without_and_with_the_hole_e": [0.15, -0.01], "correction_for_the_hole's_images_already_included_eV": 0.0}}], "agreement_of_the_functionals": {"shifts_whose_sign_they_agree_on": 8, "shifts_whose_sign_they_disagree_on": 0, "other_shifts_within_0.1_eV_of_zero_in_one_or_more": 1, "their_mean_span": "0.17 eV, or 9% of the shifts' mean size"}, "clean_face's_top_atoms'_binding_energies_in_r²SCAN_eV": ["Ir bonded to 9 Ir, 0.0 Å deep: 60.34", "Ir bonded to 12 Ir, 2.2 Å deep: 60.96"], "structure": {"about": "In Å, with z along the outward normal. The atoms with lines are numbered, and the rest of the species and the slab's nearest atoms follow.", "cell_ang": [[10.844, 0.0, 0.0], [-5.422, 9.391, 0.0], [0.0, 0.0, 22.0]], "atoms": ["Mo1 0.00 0.00 0.00", "Cl2 2.46 1.38 0.11", "Cl3 -2.18 1.36 0.13", "O4 -1.15 -1.33 -0.16", "Cl5 0.11 0.66 2.19", "Ir6 1.50 -1.30 -2.12", "Ir7 0.12 1.14 -2.21", "Ir8 -2.62 1.12 -2.20", "Ir9 -1.27 -1.32 -2.21", "Cl 1.71 -1.70 0.22", "Ir 2.85 1.12 -2.21", "Ir -1.24 -2.80 -4.42", "Ir -2.61 -3.63 -2.28", "Ir -3.93 1.86 -4.42", "Ir 1.47 1.86 -4.43", "Ir -2.58 -0.47 -4.39", "Ir -1.23 3.46 -2.28", "Ir 2.84 -3.63 -2.28", "Ir 1.46 3.46 -2.28", "Ir -5.31 1.09 -2.27", "Ir -1.24 1.86 -4.43", "Ir -3.97 3.45 -2.28", "Ir 0.12 -0.48 -4.39", "Ir -3.98 -1.28 -2.27", "Ir 0.11 -3.65 -2.29", "Ir 4.22 -1.28 -2.27", "Ir 2.81 -0.47 -4.39", "Ir 1.47 -2.81 -4.43"]}, "run_times": ["the ground state of a slab in VASP, in PBEsol and then RPBE and then r²SCAN (70 atoms): 2,130 s on 16 vCPUs (Intel Xeon).", "a core hole of a slab in VASP, in PBEsol and then RPBE and then r²SCAN, 9 runs (70 atoms): 1,683 to 3,775 s each on 16 vCPUs (AMD EPYC, Intel Xeon)."]}